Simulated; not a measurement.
{"formula": "Cu3Ag", "space_group": "C2/m", "property": "relaxed structure and formation energy", "method": {"name": "r²SCAN", "program": "dft", "known_error": "On alloys and other crystals with few anions or none in our tests, it missed measured formation enthalpies by 0.05 eV per atom and volumes by 1.5% on average. Its competing phases and elements may have used any of our builds. Put on one zero, their energies agreed within 0.13 meV per atom in nine of ten, but about one magnetic run in fifty ended in another state."}, "notes": ["A learned potential took the relaxation's first steps, and DFT finished it. No distortion of lower symmetry was looked for, except any that an order of spins or orbitals brings, so the crystal may be unstable against one.", "The hull is built from a list of measured and predicted phases of these elements, in the same method. Most of those were relaxed by a learned potential and then loosely by DFT, which in a few left the potential's cell as it was.", "In our tests the cohesive energies of 22 transition metals missed by 0.4 eV per atom on average, and a compound carries its elements' errors in proportion.", "The states at the Fermi level are averaged over about 0.1 eV.", "A label such as Cu1 counts that element's sites, in the structure's order.", "The formation energy is relative to fcc Cu and fcc Ag."], "values": {"formation_energy_eV_per_atom": 0.097, "energy_above_hull_meV_per_atom": 97, "cohesive_energy_eV_per_atom": 3.54, "band_gap_eV": 0.0, "states_at_fermi_level_per_eV_per_atom": 0.28, "unenhanced_sommerfeld_coefficient_mJ_per_K2_per_mol_of_atoms": 0.66, "density_g_per_cm3": 9.57, "volume_Å3_per_atom": 12.95, "magnetic_order": "none", "dimensions_of_bonding": 3, "is_polar": false, "nearest_neighbours_Å": {"Cu–Cu": 2.53, "Cu–Ag": 2.62}, "neighbours": {"Cu1": "9 Cu at 2.53 to 2.74 Å and 3 Ag at 2.62 Å [cuboctahedron]", "Cu2": "7 Cu at 2.56 to 2.82 Å and 5 Ag (1 at 2.63, 2 at 2.67 and 2 at 2.69 Å) [cuboctahedron]", "Cu3": "9 Cu at 2.54 to 2.74 Å and 3 Ag (2 at 2.64 and 1 at 2.66 Å) [cuboctahedron]", "Ag": "11 Cu at 2.62 to 2.69 Å and 1 Ag at 2.74 Å [cuboctahedron]"}, "lowest_mixture_of_other_formulas": [{"formula": "Cu", "share_of_atoms": 0.75}, {"formula": "Ag", "share_of_atoms": 0.25}], "energy_above_that_mixture_meV_per_atom": 97}, "structure": {"cell": {"a": 8.475, "b": 3.643, "c": 7.516, "beta": 116.76}, "sites": [["Cu", "4i", 0.1182, 0, 0.4406], ["Cu", "4i", 0.1317, 0, 0.9342], ["Cu", "4i", 0.3795, 0, 0.3211], ["Ag", "4i", 0.3734, 0, 0.8055]], "relaxed_in": "r²SCAN", "before_relaxation": {"source": "a calculated one from the Open Quantum Materials Database", "space_group": "C2/m", "cell": {"a": 8.503, "b": 3.711, "c": 7.581, "beta": 116.7}, "sites": [["Cu", "4i", 0.1174, 0, 0.4392], ["Cu", "4i", 0.1306, 0, 0.9354], ["Cu", "4i", 0.3797, 0, 0.3218], ["Ag", "4i", 0.3723, 0, 0.8053]]}}, "notes_on_the_results": {"notes": ["Another structure of this formula, one from OQMD in space group P4/nmm, lies 39 meV per atom below the crystal. That structure has a formation energy of 0.058 eV per atom and 12.9 Å³ per atom, and is listed with 8 atoms in its primitive cell. On its own mesh of k-points, that structure's gap is zero in r²SCAN.", "No lower state came from starting with parallel spins."]}, "run_times": {"relaxation_and_ground_state": ["The learned potential PET-MAD, first guess at the structure, which DFT may not use (8 atoms): 12 s on 4 vCPUs (AMD EPYC).", "r²SCAN single point, 2 runs (8 atoms): 18 s (100 k-points, spin-polarised) and 23 s (375 k-points, light settings) on 4 vCPUs (Intel Xeon).", "r²SCAN single point, 3 runs (8 atoms): from 7 s (375 k-points, spin-polarised, light settings) to 11 s (882 k-points) on 16 vCPUs (AMD EPYC), summing to 27 s.", "r²SCAN relaxation, 2 runs (8 atoms): 18 s (400 k-points, 7 steps) and 19 s (882 k-points, 5 steps) on 16 vCPUs (AMD EPYC).", "r²SCAN single point with band energies (8 atoms, 432 k-points, bands at 588 k-points): 16 s on 16 vCPUs (AMD EPYC).", "Together these used 25 vCPU-minutes."]}}